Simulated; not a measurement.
{"formula": "CrZn8", "space_group": "I4/mmm", "property": "Bader charges", "method": {"name": "r²SCAN, with Bader's analysis of the density", "program": "our DFT code", "known_error": "In our tests on over 100 crystals, our DFT code's and VASP's mean charges of an element differed by 0.01 e in the median, and by about 0.3 e at most, in perchlorates, where our DFT code's match a calculation with all the electrons."}, "notes": ["A Bader charge is not an oxidation state: in a salt it's usually smaller, and in an alloy it also counts how the atoms share the space.", "Our own script averages the atoms' charges, and gives any maximum of the density on a bond between two like atoms of a non-metal or metalloid to those atoms.", "Electrons between the atoms, as in an electride, count as an atom's unless the density has a maximum there.", "The remaining notes are on the crystal's structure and ground state.", "r²SCAN puts the magnetic metals Cr, Fe and Co too low in energy beside many of their compounds, so one that has been made can seem unstable, most of all where that element is among its competing phases.", "r²SCAN can give a metal moments that are too large, or that the real one lacks, and can choose the wrong order."], "values": {"mean_charges_e": {"Cr": 0.57, "Zn": -0.07}, "mean_basin_volumes_Å3": {"Cr": 12.8, "Zn": 14.3}}, "structure": {"cell": {"a": 8.143, "c": 3.841}, "sites": [["Cr", "2a", 0, 0, 0], ["Zn", "8h", 0.3315, 0.3315, 0], ["Zn", "8i", 0.3354, 0, 0]], "relaxed_in": "r²SCAN", "starting_structure": "a calculated one from the Alexandria database"}, "ground_state": {"method": "r²SCAN", "program": "our DFT code", "energy_above_hull_meV_per_atom": 46, "magnetic_order": "ferromagnetic"}, "run_times": {"this_property": ["Our DFT code, r²SCAN single point with Bader charges (9 atoms, 648 k-points, spin-polarised): 68 s on 4 vCPUs (AMD EPYC)."]}}